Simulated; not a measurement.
{"formula": "CdI2", "space_group": "R-3m", "property": "spin–orbit splittings at the band edges", "method": {"name": "r²SCAN with spin–orbit coupling", "program": "dft", "known_error": "In our tests on 11 semiconductors with no atom heavier than tellurium, r²SCAN's split-off energies were typically 5% under the measured ones (in Carrier and Wei, arXiv:cond-mat/0403409), while its gaps are usually too narrow, and its spin splittings have had only one test against measurement (Sakano et al., arXiv:1205.3005)."}, "notes": ["The bands, and so the gap, were made self-consistent with spin–orbit coupling, with no atom moved.", "The crystal has an inversion, which with time reversal keeps every level twofold, so no band's spins are split.", "Coordinates of k are in the reciprocal axes of the conventional cell.", "The remaining notes are on the crystal's structure and ground state.", "The gap of a halide in r²SCAN+rVV10 is typically 25 to 35% too narrow, by our tests.", "With spin–orbit coupling a gap in r²SCAN+rVV10 is usually too narrow, so it needn't be nearer the real one than the gap without."], "values": {"r²SCAN_gap_without_the_coupling_eV": 2.74, "r²SCAN_gap_with_the_coupling_eV": 2.44, "valence_top_at": "zone-boundary point k = (0, 0, 1.5)", "conduction_bottom_at": "near k = (0, 0.47, 0.44)", "valence_spin_splitting_meV": 0, "valence_spin_splitting_coefficient_α_eV_Å": 0, "conduction_spin_splitting_meV": 0, "conduction_spin_splitting_coefficient_α_eV_Å": 0}, "measured": ["Measured on CdI2 (P63mc): band gap 3.47 eV (an indirect gap, at an unstated temperature, from the absorption edge).", "Measured on CdI2 (phase not stated): band gap 3.48 eV.", "Measured on CdI2 (hexagonal): band gap 3.47 eV."], "structure": {"cell": {"a": 4.246, "c": 62.05}, "sites": [["Cd", "3a", 0, 0, 0], ["Cd", "6c", 0, 0, 0.4444], ["I", "6c", 0, 0, 0.1388], ["I", "6c", 0, 0, 0.2499], ["I", "6c", 0, 0, 0.3611]], "relaxed_in": "r²SCAN+rVV10", "starting_structure": "a calculated one from the Materials Project"}, "ground_state": {"method": "r²SCAN+rVV10", "program": "dft", "energy_above_hull_meV_per_atom": 0, "magnetic_order": "none"}, "notes_on_the_results": {"notes": ["Without the coupling, neither edge is a threefold level that lies clear of the other bands, so no split-off energy is given."]}, "run_times": {"this_property": ["r²SCAN single point, 2 runs (9 atoms): 8 s (49 k-points) and 14 s (169 k-points) on 4 vCPUs (AMD EPYC).", "r²SCAN single point with band energies, 3 runs (9 atoms, 49 k-points): from 14 s (bands at 25 k-points) to 19 s (bands at 48 k-points) on 4 vCPUs (AMD EPYC), summing to 50 s.", "r²SCAN+SOC single point with band energies (9 atoms, 49 k-points, with a search for the band edges over many further k-points): 13 s on 16 vCPUs (AMD EPYC).", "Together these used 8.3 vCPU-minutes."]}}